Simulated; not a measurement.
{"fragment": "Al(CH3)2", "formula": "AlC2H6", "face": "η₂-CuAl(001)", "about": "Part of a network of reactions for the thermal atomic layer deposition of CuAl on itself. The slab was cut from the crystal at rev-vdW-DF2's lattice (a = 12.064, b = 4.085, c = 6.914 Å), and is 11.3 Å thick, with its lowest 70% of atoms held and Al and Cu outermost. That cell is monoclinic, with β = 124.9°. In rev-vdW-DF2 it had the lowest surface energy of 43 endings of 6 low-index faces that aren't polar, each in its smallest cell, at chemical potentials midway between those of the film's equilibria with its two neighbouring solids. In rev-vdW-DF2's tests of this slab with Cl, CO and an adatom, a finer k-mesh than the energies' moved an energy of adsorption by up to 0.02 eV (1.6%), a wider cell (where the site was the same) by 0.01 eV (1.1%), and more held layers by 0.05 eV (3.6%), where the percentages are of those energies' mean size. The film is taken to be this form of the crystal, though it may grow in another, or be amorphous.", "method": "Plane-wave PAW DFT. rev-vdW-DF2 made the structures and vibrations, from starts that learned potentials proposed, and r²SCAN+rVV10, optB88-vdW and RPBE are single points on those structures. optB88-vdW is close kin to rev-vdW-DF2, so their agreement shows little, and RPBE has no dispersion, so it binds large fragments too weakly. A star marks what is adsorbed. Each fragment is alone in its cell on a clean face, where a film that grows is crowded and rough. Energies are electronic, with no zero-point energy unless they say so. The slab is Al60Cu55, with its lowest 80 atoms held, in a cell of 1.23 nm² by 30 Å, with a dipole correction. Its k-mesh is 2×2 shifted for structures and 3×3 shifted for energies, which are extrapolated from a Gaussian smearing of 0.2 eV. Each energy had a search for lower electronic states. rev-vdW-DF2's also tested for a magnet, and the other methods have spin only where it found one. Free molecules and solids were relaxed in rev-vdW-DF2 too, in cells and meshes of their own, and each method has one cutoff for them and the slab. Atoms count as bonded within 1.22 times the sum of their covalent radii plus 0.1 Å, and hollows of different stacking aren't told apart. Wavenumbers are with the slab held still, so by the reduced mass the stretch of a bond to one of its atoms is too low, by up to about half where that atom is much the lighter.", "search": "The learned potential PET-MAD relaxed 112 starts, which were made by docking it at random sites. It then tried 64 changes to the lowest. Another learned potential relaxed 144 more starts. DFT relaxed 5 of the proposed structures.", "known_errors": ["Against 9 binding energies of H, O and small molecules on Ru, Rh and Ir, derived from measurements, the mean absolute error was 0.33 eV (29% of the mean size) in rev-vdW-DF2, 0.49 (43%) in r²SCAN+rVV10, 0.33 (29%) in optB88-vdW and 0.29 (25%) in RPBE. In rev-vdW-DF2, all of them were too strong. RPBE's error is mostly that of NH₃ and two alkanes, which it binds too weakly or not at all. In rev-vdW-DF2, 7 differences between them of over 0.2 eV (0.61 on average) were 25% off, and 100% had the right sign. So rev-vdW-DF2 missed our pass mark (0.2 eV and 25%, with differences under 50% off and 85% right in sign). Trends between faces are barely tested. No measured case had a halogen, a precursor or a large ligand, or was on Mo or a compound.", "In all 26 whole reactions that were checked against tabulated enthalpies (of metal halides, carbonyls and RuO₄), all four methods put the way from the gaseous precursor to the film too far uphill, by a mean 1.6 to 1.9 eV a molecule (47% to 57% of the mean size). Their spread doesn't show this error, and how it's shared among the steps is unknown.", "A random 75 early fragments were searched again, about three times as hard and from another seed. In rev-vdW-DF2 that found a state over 0.1 eV lower (3% of a mean formation energy) in 6 of them, by at most 0.8 eV. The larger ones among them had had about 50 to 65 starts on PET-MAD, where later ones have 112."], "formation_energy_eV": {"reaction": "Al(solid) + 2 CH4(g) → Al(CH3)2* + H2(g)", "rev-vdW-DF2": 0.48, "r²SCAN+rVV10": 0.51, "optB88-vdW": 0.32, "RPBE": 1.18, "range": "0.86 eV, 138% of their mean size (0.19 eV without RPBE)", "signs": "agree"}, "in_rev-vdW-DF2": {"bonded": "Al to 3 Al and 2 Cu; C to 1 Al", "bonds_to_the_slab_Å": {"Al1–Al(s)": [2.59, 2.64, 2.96], "Al1–Cu(s)": [2.69, 2.76], "C2–Al(s)": [2.2]}, "own_bonds_Å": {"Al1–C2": 2.16, "C2–H3": 1.11, "C2–H4": 1.11, "C2–H5": 1.1, "Al1–C6": 1.99, "C6–H7": 1.1, "C6–H8": 1.1, "C6–H9": 1.1}, "bader_charge_e": "not given, as its basins were doubtful", "work_function_eV": {"clean": 4.09, "with_it": 4.0}, "d_band_centre_of_the_bonded_atoms_when_clean_eV": -3.68, "largest_move_of_a_slab_atom_Å": 0.34, "wavenumbers_cm-1": "75 90 98 139 145 155 181 209 271 407 530 594 631 645 661 1162 1195 1376 1378 1390 1397 2874 2916 2930 2989 3000 3007", "poses_and_their_eV_above_it_on_the_structures_mesh": [["Al to 3 Al and 2 Cu; C to 1 Al", 0.0], ["Al to 3 Al and 2 Cu; C to 1 Al", 0.12], ["Al to 3 Al and 2 Cu; C to 1 Al", 0.15], ["Al to 2 Al and 1 Cu; C to 1 Al", 0.38]], "structure_Å": "Al1 0.00 0.00 1.49; C2 -1.62 1.23 2.22; H3 -2.02 2.26 2.21; H4 -1.00 1.24 3.14; H5 -2.47 0.55 2.37; C6 1.31 -0.25 2.96; H7 1.74 0.71 3.29; H8 0.81 -0.72 3.81; H9 2.15 -0.90 2.67; Cu(s) 0.07 0.09 -1.20; Al(s) -1.33 1.83 0.13; Al(s) 2.36 -0.18 -0.29; Cu(s) 1.21 1.98 -0.01; Al(s) -1.11 -1.97 0.22"}, "run_times": ["a search for a fragment's poses with the learned potential PET-MAD (124 atoms): 953 s on 16 vCPUs (AMD EPYC).", "relaxations with a learned potential, and not DFT (124 atoms): 38 s on one shared H100.", "rev-vdW-DF2 relaxation of a slab, 6 runs (115 to 124 atoms): 109 to 370 s each on 16 vCPUs (AMD EPYC, Intel Xeon).", "rev-vdW-DF2 single point on a slab, with a search for lower electronic states, 3 runs (115 to 124 atoms): 36 to 521 s each on 16 vCPUs (AMD EPYC).", "r²SCAN+rVV10 single point on a slab, with a search for lower electronic states, 2 runs (115 to 124 atoms): 228 to 758 s each on 16 vCPUs (AMD EPYC, Intel Xeon).", "optB88-vdW single point on a slab, with a search for lower electronic states, 2 runs (115 to 124 atoms): 80 to 135 s each on 16 vCPUs (AMD EPYC, Intel Xeon).", "RPBE single point on a slab, with a search for lower electronic states, 2 runs (115 to 124 atoms): 85 to 104 s each on 16 vCPUs (AMD EPYC, Intel Xeon).", "rev-vdW-DF2 force constants of an adsorbate by finite differences in the DFT code, 2 runs (124 atoms): 585 to 608 s each on 16 vCPUs (AMD EPYC)."]}